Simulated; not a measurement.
{"property": "capture of carriers at a defect's level", "host": "α-Al₂O₃", "formula": "Al2O3", "space_group": "R-3c", "defect": "F on a site of O next to Hf on a site of Al", "symbol": "F_O–Hf_Al", "level": "(+1/0)", "method": "Every value is calculated by DFT, and not measured, in our plane-wave PAW DFT code. Each is under its method's name: the screened hybrid HSE06; DD-r²SCAN, which is r²SCAN with a share of 1/ε∞ = 0.322 of unscreened exact exchange; the middle-range hybrid HISS; or plain r²SCAN, whose gap is too narrow. The cell has 190 sites, on r²SCAN's lattice, with one mean-value k-point and smooth cutoffs centred on 510 eV (HSE06 and HISS) and 570 eV (DD-r²SCAN and r²SCAN). Each charge's start came from a search of many sites, shapes and spins in r²SCAN and HSE06, on an earlier build. HSE06 relaxed those starts. To find two states that a downhill path joins, one charge's structure is then given the other charge and relaxed. Each method relaxed both states at those spins, and followed each along the line through the minima, with closed shells kept unpolarised. Lower electronic states were searched for at both minima's structures, and not at the other points. The points take a looser SCF tolerance than the default, which moved a test's energy by under 0.2 meV. Where the carrier leaves its orbital on the defect, the difference of the two curves is extended as a straight line. Levels have Kumagai and Oba's correction (Phys. Rev. B 89, 195205), and count from that method's own band edges. The ions beyond the cell are added, as a second vibration that a point charge displaces, to the relaxation energies, Huang–Rhys factors, light, barriers and cross-sections. Cross-sections follow Alkauskas, Yan and Van de Walle (Phys. Rev. B 90, 075202), on each method's anharmonic curves. All take HSE06's electron–phonon coupling with the bands within 26 meV of the edge, uncorrected for the cell's charge, and a point charge's Sommerfeld factor at HSE06's harmonic mean mass. That analysis is by our own code. There is no spin–orbit coupling, dispersion term, vibrational entropy or narrowing of the gap by vibrations.", "lab_check": {"result": "This kind missed most of the marks that were set before it was compared with measurements. Only its levels passed. The figures are HSE06's, mostly for Si, Ge and GaN, and no gate oxide or silicon nitride was checked.", "levels": "Passed in HSE06 and DD-r²SCAN, and missed in the other two. 55 of 57 were found, and missed by 0.13 eV on average (10% of the gap), and by up to 0.67. DD-r²SCAN's missed by 0.13, HISS's by 0.18 and r²SCAN's by 0.28. Differences within a host missed by 0.14 eV, which is 90% of their mean size, though those over 0.2 eV had the right sign in 93% of pairs. The only three in oxides (Ga₂O₃ and ZnO) were all about 0.4 eV too shallow (34 to 71% of their depth). HSE06's gaps of GaN and AlN are 8% too narrow, and the other hybrids' 5 to 16% too wide. Oxides' gaps may be further off.", "relaxation_energies": "Missed. 20 were too large by 0.17 eV on average (53% of the measured mean), as an offset and not a factor, and the other hybrids' were larger still. In GaN about 0.07 eV of that comes from how the measured ones are defined. Changes within a host were good to 28%, and those over 0.1 eV had the right sign in 96% of pairs. Ten phonon energies were 37% too low, largely as they leave out the ions beyond the cell.", "light": "Missed. All 16 energies were too low, by 0.45 eV on average (17%; DD-r²SCAN's missed by 12% and HISS's by 11%) and by up to 1.3 in ZnO, though changes over 0.2 eV within a host all had the right sign. Ten widths in GaN were within 11% on average, but their order was unreliable.", "cross_sections": "Missed badly. 30 of 44 got a value. The 16 that release under three times their relaxation energy were off by a median factor of 10, and by up to 10⁵. The other 14 were off by a median factor of about 6,000, and by up to 10¹⁰ or more, nearly all too low, as were all 7 at attractive centres.", "barriers": "Missed. The cross-sections' own had a value for only 11, which missed by 0.02 eV on average, or as much as their size. Of the 16 classical barriers on the curves, 8 were under 0.1 eV, and the rest were 0.12 to 2.3 eV. So a high barrier or a small cross-section here doesn't show that the real capture is slow."}, "known_error": "A random sample, of 69 levels of 25 defects, was repeated in HSE06 in a cell about twice as large, at one k-point. In gaps over 2 eV the levels moved by 0.3% of the gap on average, the relaxation energies by 1.5% of their mean and the barriers by 5% of theirs. In narrower gaps those were 1.3%, 7% and 27%, the last mostly in a few cases. Cross-sections typically moved under twofold, but at worst by over 10⁵ (in Ge). By the later, fuller set of those repeats, about one in nine distances between the minima, and one in seven Huang–Rhys factors, moved by 10% or more. Searching 26 crossings in all coordinates changed their barriers by about 20% of their mean, and lowered 5 by over 0.1 eV. In a small cell, VASP's HSE06 repeated 172 sums of the two relaxation energies to 0.3% of their mean in the wider gaps, and to 0.5% in the narrower. In one more it ended in another electronic state, and was 55% higher. A barrier that rests on an extended curve is rough. Searching 61 defects again, with three times the random moves, found a lower state at 7 of their 183 stable charges (4%).", "definitions": "Q is the mass-weighted distance along the straight line from the higher charge's minimum (x = 0) to the lower's (x = 1). A charge's relaxation energy is its energy at the other's structure above its own minimum. Its phonon energy is from the cell's curvature along Q about that minimum, and its Huang–Rhys factor counts the phonons in its relaxation. A barrier on the curves is the least classical energy at which the two states meet, with the carrier at its band's edge. Tunnelling or a crossing off the line can make a real activation energy far lower, and a repulsive centre's field adds to it. Marcus's is (released − λ)²/4λ, for the mean relaxation energy λ, where the two are within twofold. A capture is inverted if it releases more than the final charge's relaxation energy. Light's energies are vertical ones, between the level and that band's edge. They're given where they lie in the gap and both charges keep the carrier on the defect, and don't show that it glows. A width is at half height, for a Gaussian. It takes one vibration along the line for all those in the cell, and so is narrower than they would give wherever soft and stiff ones both take part. A cross-section is for direct capture by many phonons alone, into one final structure, and is the coefficient over √(3kT/m), with the density-of-states mass. It leaves out capture through excited or hydrogen-like states, other vibrations, Auger capture and light, so a real one can be far larger. The carrier is taken to be in its band, though many oxides trap holes by themselves. A host's atom between the sites, with an empty site beside it, has sometimes just swung aside by about 1 Å, with its bonds whole. A small v is a vacancy.", "notes_with_values_in_HSE06_unless_they_name_another_method": ["Some of these results are doubtful; see the notes after them."], "band_gap_eV": {"HSE06": 8.11, "DD-r²SCAN": 10.15, "HISS": 9.45, "r²SCAN": 7.15}, "level_above_valence_band_eV": {"HSE06": 6.46, "DD-r²SCAN": 7.69, "HISS": 7.24, "r²SCAN": 5.72}, "distance_between_the_minima_u½Å": {"HSE06": 2.9, "DD-r²SCAN": 2.91, "HISS": 3.23, "r²SCAN": 2.7}, "longest_move_of_an_atom_Å": {"HSE06": 0.39, "DD-r²SCAN": 0.36, "HISS": 0.41, "r²SCAN": 0.37}, "part_of_each_relaxation_energy_from_ions_beyond_the_cell_eV": 0.39, "states": [{"charge": 1, "net_spin_μB": 1, "structure_in_HSE06": "One F lies 0.41 Å from a 4-fold site of O, with 2 Al at 1.76 to 1.95 Å and 1 Hf at 2.10 Å. One Hf lies on a 6-fold site of Al, with 5 O at 1.99 to 2.12 Å and 1 F at 2.10 Å. Those two atoms are 2.10 Å apart.", "relaxation_energy_eV": {"HSE06": 1.56, "DD-r²SCAN": 1.61, "HISS": 1.64, "r²SCAN": 1.5}, "phonon_energy_meV": {"HSE06": 32, "DD-r²SCAN": 32, "HISS": 30, "r²SCAN": 34}, "Huang_Rhys_factor": {"HSE06": 40.0, "DD-r²SCAN": 41.0, "HISS": 46.0, "r²SCAN": 36.0}}, {"charge": 0, "net_spin_μB": 0, "structure_in_HSE06": "One F lies 0.67 Å from a 4-fold site of O, with 2 Al at 1.75 to 1.90 Å, 1 Hf at 2.07 Å and 2 O at 2.26 to 2.28 Å. One Hf lies on a 6-fold site of Al, with 5 O at 2.03 to 2.19 Å, 1 F at 2.07 Å and 1 Al at 2.58 Å. Those two atoms are 2.07 Å apart.", "relaxation_energy_eV": {"HSE06": 1.58, "DD-r²SCAN": 1.68, "HISS": 1.79, "r²SCAN": 1.44}, "phonon_energy_meV": {"HSE06": 39, "DD-r²SCAN": 40, "HISS": 39, "r²SCAN": 39}, "Huang_Rhys_factor": {"HSE06": 34.0, "DD-r²SCAN": 35.0, "HISS": 39.0, "r²SCAN": 30.0}}], "electron_capture": {"reaction": "F_O–Hf_Al(+1) + e⁻ → F_O–Hf_Al(0)", "centre": "attractive", "energy_released_eV": {"HSE06": 1.66, "DD-r²SCAN": 2.46, "HISS": 2.2, "r²SCAN": 1.43}, "barrier_on_the_curves_eV": {"HSE06": 0.0, "HISS": 0.03, "r²SCAN": 0.0}, "Marcus's_barrier_eV": {"HSE06": 0.0, "DD-r²SCAN": 0.1, "HISS": 0.03, "r²SCAN": 0.0}, "emitted_light_eV": {"HSE06": 0.08, "DD-r²SCAN": 0.78, "HISS": 0.41}, "absorbed_light_that_frees_the_carrier_eV": {"HSE06": 3.22, "DD-r²SCAN": 4.07, "HISS": 3.85, "r²SCAN": 2.93}, "direct_multiphonon_cross_section_at_300_K_cm²": {"HSE06": 6.5e-14, "DD-r²SCAN": 5.7e-15, "HISS": 4e-14, "r²SCAN": 5.9e-14}, "its_range_among_the_hybrids_in_decades": 1.1, "in_HSE06": {"coupling_eV_per_u½Å": 0.027, "coupling_taken_at": "F_O–Hf_Al(0)", "Sommerfeld_factor_at_300_K": 10.0, "coefficient_at_300_K_cm³_per_s": 1.2e-06, "cross_section_cm²": {"150 K": 1.4e-13, "450 K": 4e-14}, "its_activation_energy_near_300_K_eV": -0.03}}, "hole_capture": {"reaction": "F_O–Hf_Al(0) + h⁺ → F_O–Hf_Al(+1)", "centre": "neutral", "energy_released_eV": {"HSE06": 6.46, "DD-r²SCAN": 7.69, "HISS": 7.24, "r²SCAN": 5.72}, "barrier_on_the_curves_eV": {"HSE06": "over 2.5", "DD-r²SCAN": "over 2.5", "HISS": "over 2.5", "r²SCAN": "over 2.5"}, "Marcus's_barrier_eV": {"HSE06": "over 2.5", "DD-r²SCAN": "over 2.5", "HISS": "over 2.5", "r²SCAN": "over 2.5"}, "emitted_light_eV": {"HSE06": 4.9, "DD-r²SCAN": 6.08, "HISS": 5.6, "r²SCAN": 4.22}, "its_width_at_0_K_eV": {"HSE06": 0.68, "DD-r²SCAN": 0.69, "HISS": 0.68, "r²SCAN": 0.68}, "absorbed_light_that_frees_the_carrier_eV": {"HSE06": 8.03, "DD-r²SCAN": 9.37, "HISS": 9.03}, "doubts_on_the_cross_section": "In HSE06 the capture releases over three times its relaxation energy, where one vibration gives far too little, and other routes usually take over.", "direct_multiphonon_cross_section_at_300_K_cm²": {"HSE06": "under 1e-24", "DD-r²SCAN": "under 1e-24", "HISS": "under 1e-24", "r²SCAN": "under 1e-24"}, "in_HSE06": {"coupling_eV_per_u½Å": 0.013, "coupling_taken_at": "F_O–Hf_Al(+1)", "Sommerfeld_factor_at_300_K": 1.0}}, "agreement_between_methods": {"the_level_lies": {"in the gap's upper half": "HSE06, DD-r²SCAN, HISS and r²SCAN"}, "the_lower_barrier_on_the_curves_is": {"the electron's": "HSE06, DD-r²SCAN, HISS and r²SCAN"}, "the_electron's_capture_is": {"inverted": "HSE06, DD-r²SCAN and HISS", "not inverted": "r²SCAN"}, "the_hole's_capture_is": {"inverted": "HSE06, DD-r²SCAN, HISS and r²SCAN"}, "range_of_λ_among_the_hybrids_as_percent_of_its_mean": 9}, "atoms_in_HSE06": {"orbital_that_takes_the_carrier": "By Löwdin's projections at x = 0.5 and one k-point, which can make like atoms differ, it has 56% on Hf1 (mostly d) and 19% on Al3 (mostly p), and 1% on the half of the atoms that is furthest from the defect.", "bonds_and_near_distances_that_change_most_Å_from_+1_to_0": ["Al3–O9 1.967 → 2.174", "Al7–O10 2.009 → 1.888", "Al3–O7 2.029 → 2.119", "O8–Al6 2.040 → 1.956", "O9–Al5 1.928 → 1.847", "O5–Al4 1.962 → 1.884"], "columns": "atom | place at x = 0, in Å from the defect's middle | move to x = 1, in Å | moments at x = 0 and 1, in μB | Bader charges likewise", "nearest_atoms": ["F1 | -0.36 -0.81 0.57 | 0.14 0.19 0.31 | 0.07 0.00 | -0.93 -0.93", "Hf1 | 0.36 0.81 -0.57 | -0.07 -0.08 -0.05 | 0.56 0.00 | 2.25 1.70", "Al1 | 0.59 -2.13 1.25 | -0.01 0.01 0.02 | 0.01 0.00 | 2.59 2.59", "Al2 | -1.97 -0.63 1.66 | 0.01 0.04 -0.03 | 0.01 0.00 | 2.59 2.59", "O1 | -0.37 2.45 0.28 | -0.01 -0.03 0.00 | 0.01 0.00 | -1.61 -1.63", "O2 | 2.23 0.65 0.30 | -0.02 -0.03 0.02 | 0.03 0.00 | -1.64 -1.66", "O3 | 1.24 -0.49 -1.97 | 0.03 0.00 -0.03 | 0.01 0.00 | -1.64 -1.64", "O4 | 1.16 2.14 -2.01 | -0.01 0.00 -0.04 | 0.02 0.00 | -1.64 -1.66", "O5 | -1.09 0.82 -2.12 | 0.02 0.09 -0.11 | 0.06 0.00 | -1.69 -1.67", "O6 | -0.98 -1.98 2.48 | 0.00 -0.01 0.02 | 0.00 0.00 | -1.71 -1.71", "Al3 | -2.01 -0.54 -1.23 | 0.14 -0.01 -0.03 | 0.11 0.00 | 2.54 2.35", "O7 | -2.61 -1.79 0.25 | 0.02 -0.02 0.03 | 0.00 0.00 | -1.72 -1.74", "O8 | -1.17 0.89 2.37 | -0.03 0.04 0.07 | 0.00 0.00 | -1.72 -1.72", "O9 | -2.57 0.68 0.21 | -0.09 0.06 0.10 | 0.02 0.00 | -1.73 -1.74", "Al4 | 0.43 0.84 -3.36 | -0.01 0.04 -0.03 | 0.01 0.00 | 2.59 2.58", "O10 | -1.17 -2.02 -1.90 | -0.03 -0.09 -0.10 | 0.01 0.00 | -1.73 -1.76", "Al5 | -4.30 0.83 -0.60 | 0.04 -0.01 0.02 | 0.00 0.00 | 2.59 2.59", "Al6 | -1.91 2.19 3.75 | 0.00 0.00 0.00 | 0.00 0.00 | 2.59 2.59", "Al7 | -1.92 -3.31 -3.24 | 0.01 -0.01 -0.02 | 0.00 0.00 | 2.59 2.59"]}, "curves_in_HSE06": {"columns": "x | Q in u½Å | the cell's energy in eV above its own minimum, of F_O–Hf_Al(+1) | of F_O–Hf_Al(0). Brackets mark a point that the curve leaves out, as one charge's electrons are changing their state there or before it, and a dash one that wasn't obtained.", "points": ["-1.36 | -3.93 | 2.639 | –", "-1.06 | -3.07 | 1.449 | –", "-0.75 | -2.17 | 0.647 | (2.813)", "-0.37 | -1.06 | 0.140 | 1.946", "0.00 | 0.00 | 0.000 | 1.180", "0.25 | 0.72 | 0.065 | 0.716", "0.50 | 1.45 | 0.267 | 0.341", "0.75 | 2.17 | 0.628 | 0.091", "1.00 | 2.90 | 1.166 | 0.000", "1.32 | 3.81 | 2.128 | 0.163", "1.60 | 4.64 | 3.288 | 0.618", "1.89 | 5.47 | 4.767 | 1.415", "2.18 | 6.33 | 6.615 | 2.612"]}, "host_crystal": {"primitive_cell_Å": ["-4.7596 0.0000 0.0000", "2.3798 -4.1219 0.0000", "-2.3798 1.3740 4.3321"], "supercell_matrix": [[-2, -3, -1], [0, 2, -1], [3, 0, -1]], "nearest_image_Å": 12.7, "means_over_directions_in_r²SCAN": {"optical_permittivity": 3.1, "static_permittivity": 10.1, "mean_longitudinal_optical_phonon_meV": 108}, "masses_of_one_band_and_valley_in_HSE06": {"electron": {"density_of_states": 0.38, "harmonic_mean": 0.38}, "hole": {"density_of_states": 2.1, "harmonic_mean": 0.9}}}, "notes_on_the_results": {"notes_with_values_in_HSE06_unless_they_name_another_method": ["This F_O–Hf_Al(0) lies 0.13 eV above the lowest that was found at that charge, and so is metastable. The level between the two charges' lowest states is at 6.33 eV from the valence band's edge.", "At the other charge's structure F_O–Hf_Al(0) has a lower electronic state than the one whose values are given: by 0.05 eV in HSE06 (net spin 2 μB), 0.25 eV in DD-r²SCAN (net spin 2 μB), 0.23 eV in HISS (net spin 2 μB) and 0.06 eV in r²SCAN (net spin 0 μB)."]}, "run_times": ["HSE06 relaxation and search for lower electronic states in our DFT code, 4 runs (190 atoms): 33 to 47 s each on one H100.", "HSE06 in our DFT code: both charges' relaxations, the points of both curves, and the searches for lower electronic states (190 atoms): 258 s on one H100.", "HSE06 relaxation of the perfect supercell, and band edges in the primitive cell, in our DFT code (190 atoms): 22 s on one H200.", "HSE06 electron–phonon couplings with the band edges in our DFT code (190 atoms): 118 s on one H100.", "DD-r²SCAN in our DFT code: both charges' relaxations, the points of both curves, and the searches for lower electronic states (190 atoms): 345 s on one H100.", "DD-r²SCAN relaxation of the perfect supercell, and band edges in the primitive cell, in our DFT code (190 atoms): 15 s on one H100.", "HISS in our DFT code: both charges' relaxations, the points of both curves, and the searches for lower electronic states (190 atoms): 373 s on one H100.", "HISS relaxation of the perfect supercell, and band edges in the primitive cell, in our DFT code (190 atoms): 28 s on one H200.", "r²SCAN in our DFT code: both charges' relaxations, the points of both curves, and the searches for lower electronic states (190 atoms): 1,024 s on 32 vCPUs (Intel Xeon 6975P-C).", "r²SCAN relaxation of the perfect supercell, and band edges in the primitive cell, in our DFT code (190 atoms): 20 s on 32 vCPUs (Intel Xeon)."]}